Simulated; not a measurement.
{"formula": "Ac2ONBr", "space_group": "I-4m2", "property": "effective masses", "method": {"name": "r²SCAN+rVV10 without spin–orbit coupling or phonons, as the bare bands' conductivity masses, averaged over each edge's carriers at 300 K", "program": "The DFT code and BoltzTraP2 26.3.1", "known_error": "In our tests against HSE06 with spin–orbit coupling, r²SCAN's mean masses were 8% off for the electrons of 12 semiconductors and 13% off for the holes of nine, which were mostly too light."}, "notes": ["A carrier's mass is the harmonic mean over directions.", "The distance to the next band is the least at one k-point, among the states within 0.1 eV of the edge.", "Spin–orbit coupling on its heavy atoms can change the masses markedly.", "Values are capped at 50 mₑ. A heavier mass is only rough, and the interpolation's noise can make it far too light.", "Coordinates of k are in the reciprocal axes of the conventional cell.", "The remaining notes are on the crystal's structure and ground state.", "The gap in r²SCAN+rVV10 is typically 20 to 30% too narrow, by our tests."], "values": {"electron_mass_mₑ": 0.43, "electron_masses_by_direction_mₑ": {"in the ab plane": 0.3, "along c": 3.7}, "electron_density_of_states_mass_mₑ": 0.61, "effective_density_of_conduction_states_at_300_K_per_cm3": 1.2e+19, "conduction_bottom_at": "Γ", "distance_to_the_next_conduction_band_eV": 1.35, "hole_mass_mₑ": 1.5, "hole_masses_by_direction_mₑ": {"in the ab plane": 1.0, "along c": "over 50"}, "hole_density_of_states_mass_mₑ": 3.4, "effective_density_of_valence_states_at_300_K_per_cm3": 1.6e+20, "valence_top_at": "zone-boundary point k = (0.5, 0.5, 0)", "distance_to_the_next_valence_band_eV": 1.13}, "structure": {"cell": {"a": 4.253, "c": 13.556}, "sites": [["Ac", "4e", 0, 0, 0.3381], ["O", "2c", 0, 0.5, 0.25], ["N", "2d", 0, 0.5, 0.75], ["Br", "2a", 0, 0, 0]], "relaxed_in": "r²SCAN+rVV10", "starting_structure": "a calculated one from the Alexandria database"}, "ground_state": {"method": "r²SCAN+rVV10", "program": "dft", "energy_above_hull_meV_per_atom": 15, "magnetic_order": "none"}, "notes_on_the_results": {"notes": ["Holes, whose edge lies at the zone-boundary point k = (0.5, 0.5, 0): 1.01 mₑ in the ab plane and 280 along c, with a harmonic mean of 1.51. Their density-of-states mass, with all bands and valleys, is 3.39 mₑ. At the edge's own wavevector, the next band lies 1.21 eV lower. Among the states within 0.1 eV of the edge, that vertical distance falls to about 1.13 eV."]}, "run_times": {"this_property": ["r²SCAN+rVV10 single point with band energies, 5 runs (5 atoms, 72 k-points): from 9 s (bands at 48 k-points) to 32 s (bands at 225 k-points) on 4 vCPUs, summing to 93 s.", "r²SCAN+rVV10 single point with band energies, 2 runs (5 atoms, 72 k-points, bands at 320 k-points): 7 to 13 s each on 16 vCPUs.", "BoltzTraP2, band interpolation and Boltzmann transport (5 atoms, 2 bands, 525 irreducible k-points): 16 s on 4 vCPUs (AMD EPYC).", "Together these used 13 vCPU-minutes."]}}